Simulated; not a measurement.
{"formula": "Rb2NaCo(CN)6", "space_group": "P2_1/c", "property": "relaxed structure and formation energy", "method": {"name": "r²SCAN", "program": "dft", "known_error": "On compounds other than oxides and halides in our tests, it missed measured formation enthalpies by 0.06 eV per atom and volumes by 1.6% on average. Its competing phases and elements may have used one too. Put on one zero, their energies agreed within 0.13 meV per atom in nine of ten, but about one magnetic run in fifty ended in another state."}, "notes": ["A learned potential took the relaxation's first steps, and DFT finished it. No distortion of lower symmetry was looked for, except any that an order of spins or orbitals brings, so the crystal may be unstable against one.", "The hull is built from a list of measured and predicted phases of these elements, in the same method. Most of those were relaxed by a learned potential and then loosely by DFT, which in a few left the potential's cell as it was.", "In our tests the cohesive energies of 22 transition metals missed by 0.4 eV per atom on average, and a compound carries its elements' errors in proportion.", "A label such as C1 counts that element's sites, in the structure's order.", "Our list of phases has no other structure of this formula, so none was compared.", "The gap in r²SCAN is typically 20 to 30% too narrow, by our tests.", "r²SCAN puts the magnetic metals Cr, Fe and Co too low in energy beside many of their compounds, so this crystal's energy above the hull may be too high."], "structure": {"cell": {"a": 7.199, "b": 7.654, "c": 12.594, "beta": 124.1}, "sites": [["Rb", "4e", 0.2237, 0.0731, 0.7484], ["Na", "2a", 0, 0, 0], ["Co", "2d", 0.5, 0, 0.5], ["C", "4e", 0.2563, 0.1349, 0.4676], ["C", "4e", 0.3279, 0.7033, 0.9608], ["C", "4e", 0.4, 0.0192, 0.3277], ["N", "4e", 0.1035, 0.2186, 0.4454], ["N", "4e", 0.2181, 0.6721, 0.4353], ["N", "4e", 0.3366, 0.0343, 0.2205]], "relaxed_in": "r²SCAN", "before_relaxation": {"source": "a calculated one from the Materials Project", "space_group": "P2_1/c", "cell": {"a": 7.342, "b": 7.73, "c": 12.863, "beta": 124.34}, "sites": [["Rb", "4e", 0.229, 0.0657, 0.7493], ["Na", "2a", 0, 0, 0], ["Co", "2d", 0.5, 0, 0.5], ["C", "4e", 0.261, 0.1342, 0.4688], ["C", "4e", 0.3299, 0.7012, 0.9616], ["C", "4e", 0.3991, 0.0195, 0.3303], ["N", "4e", 0.1101, 0.2181, 0.4477], ["N", "4e", 0.2214, 0.6738, 0.437], ["N", "4e", 0.3345, 0.034, 0.2237]]}}, "values": {"formation_energy_eV_per_atom": -0.229, "energy_above_hull_meV_per_atom": 46, "cohesive_energy_eV_per_atom": 5.34, "band_gap_eV": 4.85, "gap_is_direct": true, "least_direct_gap_eV": 4.85, "density_g_per_cm3": 2.36, "volume_Å3_per_atom": 17.96, "magnetic_order": "none", "dimensions_of_bonding": 3, "is_polar": false, "nearest_neighbours_Å": {"C–N": 1.16, "Co–C": 1.87, "Na–N": 2.47, "Rb–N": 3.03}, "neighbours": {"Rb": "7 N at 3.03 to 3.58 Å and 5 C at 3.31 to 3.46 Å [3 more C at 3.67 to 3.70 Å]", "Na": "6 N (2 at 2.47, 2 at 2.50 and 2 at 2.51 Å) [NaN₆ octahedron]", "Co": "6 C (4 at 1.87 and 2 at 1.88 Å) [CoC₆ octahedron]", "C1 and C2": "1 N at 1.16 Å and 1 Co at 1.87 to 1.88 Å (N–C–Co 179°)", "C3": "1 N at 1.16 Å, 1 Co at 1.87 Å (N–C–Co 179°) and 1 Rb at 3.31 Å", "N1": "1 C at 1.16 Å, 1 Na at 2.50 Å and 3 Rb (1 at 3.17, 1 at 3.44 and 1 at 3.58 Å)", "N2 and N3": "1 C at 1.16 Å, 1 Na at 2.47 to 2.51 Å and 2 Rb at 3.03 to 3.32 Å"}, "lowest_mixture_of_other_formulas": [{"formula": "RbC2N3", "space_group": "P2_1/c", "share_of_atoms": 0.562, "formation_energy_eV_per_atom": -0.251, "structure_is_from": "the Materials Project"}, {"formula": "Na2CN2", "space_group": "C2/m", "share_of_atoms": 0.156, "formation_energy_eV_per_atom": -0.58, "structure_is_from": "the Materials Project"}, {"formula": "C", "share_of_atoms": 0.141}, {"formula": "Rb2CN2", "space_group": "C2/m", "share_of_atoms": 0.078, "formation_energy_eV_per_atom": -0.561, "structure_is_from": "the Materials Project"}, {"formula": "Co", "share_of_atoms": 0.062}], "energy_above_that_mixture_meV_per_atom": 46}, "notes_on_the_results": {"notes": ["The formation energy is relative to bcc Rb, bcc Na, ferromagnetic fcc Co (lower in r²SCAN than its usual form), graphite and N₂ molecules.", "The relaxed crystal is itself among the listed phases, one from the Materials Project, and the Materials Project or the COD lists a sample in its space group.", "No moments survive from a start with parallel spins.", "The band gap is direct, at the zone-boundary point k = (0.5, 0.5, −0.5). The valence bands are as high at Γ, to within 0.01 eV. Here k is in the reciprocal axes of the conventional cell."]}, "run_times": {"relaxation_and_ground_state": ["The learned potential PET-OMat, first guess at the structure, which DFT may not use (32 atoms): 13 s on 4 vCPUs (AMD EPYC).", "r²SCAN single point, 3 runs (32 atoms): from 10 s to 16 s (both of those: 24 k-points, spin-polarised) on 16 vCPUs (AMD EPYC), summing to 39 s.", "r²SCAN relaxation (32 atoms, 24 k-points, 5 steps): 16 s on 16 vCPUs (AMD EPYC).", "r²SCAN single point with band energies, 2 runs (32 atoms, 24 k-points): 9 s (bands at 10 k-points) and 17 s (bands at 54 k-points) on 16 vCPUs (AMD EPYC).", "Together these used 22 vCPU-minutes."]}}